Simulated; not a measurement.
{"series": "Guests put into the same voids of amorphous ZrB₂, in which only the guest changes", "guest": "Rh", "host": "amorphous ZrB₂", "what": "One extra Rh atom, put in turn into each cell's roomiest void and the roomiest that lies 4.5 Å or more from that, and the lowest way that was found out of the place in which it comes to rest. That can be the site of a host atom, which it has pushed away. These are single hops, often uphill or with neighbours moving too, and not a path across the film.", "method": "Plane-wave PAW DFT in our DFT code, in neutral cells at the host's own lattice, with a Gaussian smearing of 0.1 eV and no vibrational terms. r²SCAN relaxed the atoms to about 0.025 eV/Å, and ran climbing-image elastic bands to 0.06, at the one k-point (¼, ¼, ¼) and without the program's default test that a top has only one unstable direction. Its energies are single points with a search for lower electronic states, on a shifted 2×2×2 mesh, with a smooth cutoff centred on 510 eV, and are extrapolated to no smearing. PBEsol and RPBE have the same structures, scaled to the host's volume in that functional, with no relaxation or search of their own, so a very low barrier can come out negative. They start from r²SCAN's state, or for a foreign guest from V to Ni afresh, with a moment on it.", "search": "The learned potential PET-MAD-S 1.6 let the guest fall, up to six times, to any lower state that it found within 2 Å or behind a barrier under 0.3 eV. It then pulled it in up to 16 directions until it rested in a well 2 Å or more away, and relaxed up to six of those paths. r²SCAN ran up to four of the lowest. From r²SCAN's start, another learned potential then made bands to up to 32 points around the guest, and r²SCAN ran up to three of the lowest. Where r²SCAN met a lower start, both searches proposed again from there, for up to six rounds in all. r²SCAN's lowest band from the last start that moves the guest 1.8 Å or more is given, with any that ends in a well preferred. In 4 of the voids a like guest's result pointed to a much lower path or site, so its path, or its whole structure with this guest in its place, was tried too, with more rounds from any lower start. ", "definitions": "The solution energy is the cell's with the guest, less the host's and that of an atom of the guest's element. Where the host relaxed to a lower state once the guest was taken out, that state is the reference (host_settled_by_eV). The barrier is the path's top over its start, and the top over the element is the sum of those two. Any settling of the glass along the path counts in its top and end. An element's reference is its crystal, relaxed in each functional: face-centred cubic Rh. A rate is (kT/h) exp(−barrier/kT), with that prefactor assumed, for a guest that is already at the start. It ignores the hop back, and so is no rate of diffusion. Neighbours lie within 0.45 Å of the sum of the two covalent radii. Charges and volumes are Bader's, and are null where the program warned of unstable basins at or beside the guest, and for Be, whose charges proved erratic. Moments are Hirshfeld's, and in a host that is otherwise no magnet a small one on the cell alone may be an artefact. atoms_near lists those within 3.6 Å of the guest, by their x, y and z from it in Å. band is at the one k-point, and gives each image's distance of the guest from its start in Å, and its energy in eV. Of the other bands, an unfinished one was usually stopped as too high, so its top is no saddle, and one to no well ends under 0.05 eV below its top. band's_warnings are the program's own codes. estimated_change_at_a_relaxed_volume_eV comes from the pressures and the bulk modulus, and isn't included in any value.", "lab_check": "This missed its check. It rests on three loose measurements of Cu's activation energy, with a mark of 25% on average. The last probably includes the energy of solution, and our mean top over the element is 58% under it. We found no value that we could use for amorphous Ta–N, Ta–Si–N, Ti–Si–N, W–N or a carbide. In 32 scored cases in metallic glasses the same barrier was on average 53% off, and too low in all. So these single hops' barriers and rates shouldn't be taken for those of long-range diffusion. No solution energy was checked.", "known_errors": "Sites differ, so in nitrides and carbides a case's mean solution energy has a standard error of about 0.24 eV (34% of its typical size), and its mean barrier one of 0.23 eV (18%). In other hosts those are 0.16 eV (26%) and 0.18 eV (16%). A missed path leaves a barrier too high, and a missed site leaves a solution energy too high and usually its barrier too low. A settling of the glass that no run exposed counts as binding, and leaves a solution energy too low. The later rounds of the search lowered the first round's top by over 0.1 eV in 161 of 791 voids. In 5% of hops the motion across the top is chiefly the host's, so the barrier of the guest's own step may differ. In 15 cases, a search twice as hard from another seed moved 90 solution energies by a mean of 0.24 eV (31% of their mean size): 22 down and 14 up by over 0.1 eV, and at worst by 2.0. It moved 88 barriers by a mean of 0.29 eV (22% of their mean size): 22 down and 24 up by over 0.1 eV, and at worst by 2.5. It moved those 15 cases' mean barriers by a mean of 0.16 eV (12% of their mean size). Going from the one k-point to the mesh moved 1309 barriers of voids and vacancies by a mean of 0.05 eV (5% of their mean size), and a 3×3×3 mesh then moved 16 voids' barriers by a mean of 0.02 eV (1% of their mean size). VASP's r²SCAN, on the same structures, differed from 23 barriers by a mean of 0.005 eV (0.5% of their mean size). The test of a top's order left 13 voids' barriers unchanged, 12 of them in metallic glasses. Three more, in trial cells of nitrides, gave no comparison, as the repeat found a lower start. No larger cell was tried.", "the_host": {"cells": "3 periodic cells with no surface, chosen from four or five for a low energy and no strong Bragg peak, though so small a cell can be partly ordered or demixed. Learned potentials quenched them from the melt (NEP89, under 1 GPa, at about 9 and 40 K/ps). The learned PET-MAD-S 1.6 annealed each briefly and kept whichever of 600 or more local disturbances, swaps of unlike atoms among them, lowered it, and r²SCAN relaxed it to about zero stress. Such a glass can still settle further, and a deposited film can be more porous, less pure or crystalline.", "atoms_in_a_cell": {"B": 80, "Zr": 40}, "in_r²SCAN_without_spin": {"density_g_cm3": 5.58, "one_cell's_rough_bulk_modulus_GPa": 190, "states_at_the_Fermi_level_per_eV_and_atom": 0.25, "mean_Bader_charges_e": {"B": -0.79, "Zr": 1.57}}}, "over_the_voids": {"solution_energy_eV": {"count": 6, "mean": {"r²SCAN": -0.86, "PBEsol": -0.92, "RPBE": -0.81}, "r²SCAN's_range": [-1.59, -0.39], "r²SCAN's_standard_error": 0.2, "methods'_agreement_beyond_0.05_eV": {"on_each_member's_sign": {"agree": 6, "disagree": 0}, "on_each_pair's_order": {"agree": 12, "disagree": 1, "too_close_to_tell": 2}}}, "barrier_eV": {"count": 6, "mean": {"r²SCAN": 1.98, "PBEsol": 2.06, "RPBE": 1.89}, "r²SCAN's_range": [1.32], "r²SCAN's_standard_error": 0.25, "methods'_agreement_beyond_0.05_eV": {"on_each_member's_sign": {"agree": 6, "disagree": 0}, "on_each_pair's_order": {"agree": 14, "disagree": 1}}}, "top_over_the_element_eV": {"count": 6, "mean": {"r²SCAN": 1.12, "PBEsol": 1.14, "RPBE": 1.08}, "r²SCAN's_range": [0.28], "r²SCAN's_standard_error": 0.37, "methods'_agreement_beyond_0.05_eV": {"on_each_member's_sign": {"agree": 6, "disagree": 0}, "on_each_pair's_order": {"agree": 14, "disagree": 1}}}}, "voids": [{"cell": 1, "took_the_site_of_a_host_atom": "B", "solution_energy_eV": {"r²SCAN": -0.39, "PBEsol": -0.46, "RPBE": -0.4}, "barrier_eV": {"PBEsol": 3.05, "RPBE": 2.86}, "top_over_the_element_eV": {"PBEsol": 2.58, "RPBE": 2.46}, "end_over_start_eV": {"PBEsol": 2.38, "RPBE": 2.22}, "log10_of_the_hop's_rate_per_s": {"100 °C": {"r²SCAN": -27.3, "PBEsol": -28.3, "RPBE": -25.7, "spread": 2.6}, "400 °C": {"r²SCAN": -9.1, "PBEsol": -9.7, "RPBE": -8.3, "spread": 1.4}}, "in_r²SCAN": {"start's_distance_from_the_void_Å": 1.3, "at_the_start": {"neighbours": {"B": {"count": 5, "shortest_Å": 1.93, "mean_Å": 2.25}, "Zr": {"count": 8, "shortest_Å": 2.68, "mean_Å": 3.08}}, "charge_e": -0.74, "volume_Å³": 17.0, "moment_μB": 0.0}, "host_atoms_displaced_over_1_Å_at_the_start": {"B": 1}, "rise_in_the_cell's_pressure_on_insertion_GPa": 2.1, "estimated_change_at_a_relaxed_volume_eV": {"solution_energy": -0.11, "barrier": -0.09}, "at_the_top": {"neighbours": {"B": {"count": 4, "shortest_Å": 1.95, "mean_Å": 2.15}, "Zr": {"count": 7, "shortest_Å": 2.62, "mean_Å": 3.08}}, "charge_e": -0.62, "volume_Å³": 16.9, "moment_μB": 0.0, "atoms_near": "B 0.02 1.90 0.42; B -0.23 -2.15 0.12; B 2.10 -0.54 -0.10; B 1.58 -0.15 -1.66; Zr 1.14 -1.30 1.97; Zr -1.41 -1.30 -1.84; B -2.63 0.70 -0.60; Zr -0.67 1.83 -2.05; Zr 2.39 1.75 0.16; B -1.11 -1.44 2.84; Zr 1.82 -2.63 -1.12; B 0.41 3.42 -0.06; B -0.34 0.07 3.47; Zr -2.52 -2.38 0.59; Zr 0.65 2.21 2.72"}, "moving_most_across_the_top": "the guest", "at_the_end": {"neighbours": {"B": {"count": 4, "shortest_Å": 2.04, "mean_Å": 2.08}, "Zr": {"count": 7, "shortest_Å": 2.61, "mean_Å": 2.92}}, "charge_e": -0.98, "volume_Å³": 17.5, "moment_μB": 0.0}, "jump_Å": 2.05, "neighbours_left_behind": 6, "other_atoms_that_moved_over_1_Å": ["B 1.8"], "band": [[0.0, 0.0], [0.1, 0.31], [0.1, 1.42], [0.1, 1.68], [0.1, 1.79], [0.6, 2.5], [1.1, 2.9], [1.5, 2.66], [1.8, 2.32], [2.0, 2.23]], "other_bands'_tops_eV": ["2.90", "3.61 (unfinished)", "3.62 (unfinished)", "3.70 (unfinished)", "4.10 (unfinished)", "4.25 (unfinished)"], "moved_with_spin": false, "rise_in_the_cell's_pressure_from_start_to_top_GPa": 0.81}}, {"cell": 1, "solution_energy_eV": {"r²SCAN": -0.46, "PBEsol": -0.5, "RPBE": -0.44}, "barrier_eV": {"r²SCAN": 1.39, "PBEsol": 1.62, "RPBE": 1.33}, "top_over_the_element_eV": {"r²SCAN": 0.93, "PBEsol": 1.12, "RPBE": 0.89}, "end_over_start_eV": {"r²SCAN": 0.88, "PBEsol": 1.34, "RPBE": 0.91}, "log10_of_the_hop's_rate_per_s": {"100 °C": {"r²SCAN": -5.8, "PBEsol": -9.0, "RPBE": -5.0, "spread": 4.0}, "400 °C": {"r²SCAN": 2.8, "PBEsol": 1.0, "RPBE": 3.2, "spread": 2.2}}, "in_r²SCAN": {"start's_distance_from_the_void_Å": 1.2, "at_the_start": {"neighbours": {"B": {"count": 5, "shortest_Å": 2.06, "mean_Å": 2.27}, "Zr": {"count": 7, "shortest_Å": 2.6, "mean_Å": 3.06}}, "charge_e": -0.88, "volume_Å³": 18.5, "moment_μB": 0.0, "atoms_near": "B -1.17 1.49 0.79; B 0.71 1.64 1.15; B -1.75 1.09 -0.87; B 1.68 0.31 1.71; B -1.13 -1.98 0.99; Zr 1.47 -2.03 0.70; Zr -1.67 -1.26 -1.78; Zr 0.70 2.40 -1.30; Zr -0.31 -0.57 2.96; B -1.29 1.36 -2.60; Zr -3.00 -0.39 1.29; B -0.66 -3.26 -0.09; Zr 3.33 0.65 -0.25; B 0.28 -2.97 -1.71; B -1.92 1.66 2.36; Zr 1.55 -0.99 -2.99; B 1.30 1.75 2.81; B 2.12 -1.02 2.71"}, "host_atoms_displaced_over_1_Å_at_the_start": {"B": 2, "Zr": 1}, "rise_in_the_cell's_pressure_on_insertion_GPa": 1.75, "estimated_change_at_a_relaxed_volume_eV": {"solution_energy": -0.08, "barrier": -0.16}, "at_the_top": {"neighbours": {"B": {"count": 5, "shortest_Å": 2.04, "mean_Å": 2.28}, "Zr": {"count": 6, "shortest_Å": 2.63, "mean_Å": 3.04}}, "charge_e": -0.72, "volume_Å³": 18.9, "moment_μB": 0.0}, "moving_most_across_the_top": "the guest", "at_the_end": {"neighbours": {"B": {"count": 5, "shortest_Å": 2.07, "mean_Å": 2.17}, "Zr": {"count": 7, "shortest_Å": 2.73, "mean_Å": 3.12}}, "charge_e": -0.85, "volume_Å³": 19.4, "moment_μB": 0.0}, "jump_Å": 2.11, "neighbours_left_behind": 5, "other_atoms_that_moved_over_1_Å": ["B 1.9", "B 1.2", "B 1.1"], "band": [[0.0, 0.0], [0.1, -0.04], [0.2, 0.05], [0.2, 0.5], [0.1, 0.64], [0.5, 0.94], [1.2, 1.5], [1.6, 1.34], [1.9, 1.16], [2.1, 1.07]], "band's_warnings": ["neb_end_point"], "other_bands'_tops_eV": ["1.50", "2.34", "2.39", "2.42", "2.62", "2.62", "3.29 (unfinished)"], "proposed_paths_that_gave_no_band": 1, "moved_with_spin": false, "rise_in_the_cell's_pressure_from_start_to_top_GPa": 1.43}}, {"cell": 2, "solution_energy_eV": {"r²SCAN": -1.22, "PBEsol": -1.3, "RPBE": -1.15}, "barrier_eV": {"r²SCAN": 1.85, "PBEsol": 2.09, "RPBE": 1.84}, "top_over_the_element_eV": {"r²SCAN": 0.62, "PBEsol": 0.79, "RPBE": 0.68}, "end_over_start_eV": {"r²SCAN": 1.18, "PBEsol": 1.39, "RPBE": 1.26}, "log10_of_the_hop's_rate_per_s": {"100 °C": {"r²SCAN": -12.1, "PBEsol": -15.4, "RPBE": -11.9, "spread": 3.5}, "400 °C": {"r²SCAN": -0.7, "PBEsol": -2.5, "RPBE": -0.6, "spread": 1.9}}, "in_r²SCAN": {"start's_distance_from_the_void_Å": 0.3, "at_the_start": {"neighbours": {"B": {"count": 4, "shortest_Å": 2.16, "mean_Å": 2.35}, "Zr": {"count": 6, "shortest_Å": 2.59, "mean_Å": 2.8}}, "charge_e": -1.06, "volume_Å³": 18.6, "moment_μB": 0.0, "atoms_near": "B 1.24 1.30 1.21; B -1.50 -1.79 -0.17; B -0.72 2.09 0.99; B 2.29 -0.01 0.92; Zr -1.87 0.08 1.79; Zr -0.38 -1.25 -2.38; Zr 1.90 1.40 -1.50; B -2.70 -0.58 -0.53; Zr -1.50 1.76 -1.69; Zr 0.97 -2.71 0.06; Zr 0.88 -0.87 2.67; B 0.14 1.63 2.45; B 2.06 -1.24 -1.79; B -2.47 2.45 0.75; B 1.63 -0.26 -3.20"}, "host_atoms_displaced_over_1_Å_at_the_start": {}, "rise_in_the_cell's_pressure_on_insertion_GPa": 1.21, "estimated_change_at_a_relaxed_volume_eV": {"solution_energy": -0.04, "barrier": -0.09}, "at_the_top": {"neighbours": {"B": {"count": 4, "shortest_Å": 2.08, "mean_Å": 2.33}, "Zr": {"count": 6, "shortest_Å": 2.46, "mean_Å": 2.91}}, "charge_e": -0.73, "volume_Å³": 18.1, "moment_μB": 0.0, "atoms_near": "B 0.81 0.89 1.70; B -0.71 1.81 1.35; B 1.38 0.28 -1.97; Zr -0.83 -2.25 0.55; B 1.27 -0.78 1.97; Zr 0.08 2.34 -1.20; B -0.28 0.48 -2.68; Zr 2.72 0.26 0.29; Zr -2.17 -0.82 -1.68; B 2.10 -1.40 -1.51; B 0.82 -2.47 -1.45; Zr -0.81 -0.21 3.08; B 2.42 1.72 -1.88; B -1.86 1.09 -2.81; B -0.78 -2.90 -1.96; Zr 2.14 -2.83 0.59"}, "moving_most_across_the_top": "the guest", "at_the_end": {"neighbours": {"B": {"count": 6, "shortest_Å": 2.1, "mean_Å": 2.26}, "Zr": {"count": 6, "shortest_Å": 2.45, "mean_Å": 2.81}}, "charge_e": -0.79, "volume_Å³": 15.9, "moment_μB": 0.0}, "jump_Å": 2.86, "neighbours_left_behind": 6, "other_atoms_that_moved_over_1_Å": ["B 1.9", "B 1.8"], "band": [[0.0, 0.0], [0.2, 0.23], [0.3, 0.62], [0.3, 1.14], [0.2, 0.44], [0.1, -0.05], [0.6, 0.74], [1.2, 1.53], [1.9, 1.81], [2.5, 1.19], [2.9, 1.02]], "band's_warnings": ["neb_end_point"], "other_bands'_tops_eV": ["2.29", "3.00", "3.00", "3.00 (unfinished)", "3.19 (unfinished)"], "moved_with_spin": false, "rise_in_the_cell's_pressure_from_start_to_top_GPa": 1.12}}, {"cell": 2, "took_the_site_of_a_host_atom": "B", "doubts": ["Some of these results are doubtful; see the notes after them."], "solution_energy_eV": {"r²SCAN": -0.48, "PBEsol": -0.29, "RPBE": -0.37}, "barrier_eV": {"r²SCAN": 2.35, "PBEsol": 2.22, "RPBE": 2.18}, "top_over_the_element_eV": {"r²SCAN": 1.87, "PBEsol": 1.93, "RPBE": 1.81}, "end_over_start_eV": {"r²SCAN": 1.62, "PBEsol": 1.54, "RPBE": 1.59}, "log10_of_the_hop's_rate_per_s": {"100 °C": {"r²SCAN": -18.8, "PBEsol": -17.0, "RPBE": -16.5, "spread": 2.3}, "400 °C": {"r²SCAN": -4.4, "PBEsol": -3.4, "RPBE": -3.2, "spread": 1.2}}, "in_r²SCAN": {"start's_distance_from_the_void_Å": 1.8, "at_the_start": {"neighbours": {"B": {"count": 5, "shortest_Å": 1.97, "mean_Å": 2.29}, "Zr": {"count": 7, "shortest_Å": 2.66, "mean_Å": 2.96}}, "charge_e": -1.03, "volume_Å³": 18.5, "moment_μB": 0.0, "atoms_near": "B -0.25 -1.95 -0.03; B 1.19 -1.05 -1.47; B -0.54 -1.51 -1.66; B -0.65 2.11 -0.71; Zr 0.73 2.13 1.42; Zr -2.27 1.03 0.93; B 2.57 -0.48 -0.54; Zr -1.54 0.45 -2.30; Zr 1.67 1.49 -1.70; Zr -1.13 -1.34 2.42; B 0.43 -1.29 -3.01; Zr 1.85 -2.35 1.43; B -0.82 0.98 3.11; B 2.46 -2.10 -0.97; B 0.56 3.31 -0.61; Zr -2.63 -2.22 -0.61; B -0.40 -3.45 0.51; B 0.88 0.55 3.44"}, "host_atoms_displaced_over_1_Å_at_the_start": {"B": 2}, "rise_in_the_cell's_pressure_on_insertion_GPa": 2.34, "estimated_change_at_a_relaxed_volume_eV": {"solution_energy": -0.13, "barrier": -0.01}, "at_the_top": {"neighbours": {"B": {"count": 4, "shortest_Å": 2.09, "mean_Å": 2.32}, "Zr": {"count": 6, "shortest_Å": 2.59, "mean_Å": 2.97}}, "charge_e": null, "moment_μB": 0.0, "atoms_near": "B -0.32 -0.96 -1.83; B -1.63 -1.31 -0.45; B 1.14 -1.72 -1.29; Zr 0.72 -2.15 1.26; B 2.34 1.07 -0.47; Zr -0.43 2.36 1.14; Zr 0.45 1.75 -2.02; B 2.24 0.22 -1.79; Zr 2.30 0.67 1.93; B -1.83 2.39 -0.97; B -0.31 0.76 3.13; Zr -2.24 -1.17 2.07; B -1.93 -1.58 -2.14; B 2.20 2.56 0.16; B -1.68 -3.01 0.20; Zr -3.30 1.11 0.54; B 0.20 -0.87 3.44"}, "moving_most_across_the_top": "B, 2.9 Å from the guest", "at_the_end": {"neighbours": {"B": {"count": 5, "shortest_Å": 2.08, "mean_Å": 2.28}, "Zr": {"count": 6, "shortest_Å": 2.52, "mean_Å": 2.88}}, "charge_e": -0.94, "volume_Å³": 18.3, "moment_μB": 0.0}, "jump_Å": 2.55, "neighbours_left_behind": 7, "other_atoms_that_moved_over_1_Å": ["B 2.5"], "band": [[0.0, 0.0], [0.4, 0.3], [1.0, 0.33], [1.0, 0.67], [1.2, 1.43], [1.3, 2.36], [1.3], [1.3, 1.06], [1.9, 1.22], [2.3, 1.57], [2.5, 1.52]], "band's_warnings": ["neb_end_point"], "other_bands'_tops_eV": ["2.89 (unfinished)", "3.50 (unfinished)", "4.31 (unfinished)", "4.45 (unfinished)", "3.08 (unfinished)"], "moved_with_spin": false, "rise_in_the_cell's_pressure_from_start_to_top_GPa": 0.06}, "notes_on_the_results": {"doubts": ["The motion across the top is chiefly that of other atoms, so the barrier of the hopping atom's own step may differ."]}}, {"cell": 3, "solution_energy_eV": {"r²SCAN": -1.04, "PBEsol": -1.15, "RPBE": -0.94}, "barrier_eV": {"r²SCAN": 1.32, "PBEsol": 1.43, "RPBE": 1.19}, "top_over_the_element_eV": {"r²SCAN": 0.28, "PBEsol": 0.28, "RPBE": 0.25}, "end_over_start_eV": {"r²SCAN": 1.02, "PBEsol": 1.18, "RPBE": 0.98}, "log10_of_the_hop's_rate_per_s": {"100 °C": {"r²SCAN": -4.9, "PBEsol": -6.4, "RPBE": -3.2, "spread": 3.2}, "400 °C": {"r²SCAN": 3.3, "PBEsol": 2.5, "RPBE": 4.2, "spread": 1.7}}, "in_r²SCAN": {"start's_distance_from_the_void_Å": 0.2, "at_the_start": {"neighbours": {"B": {"count": 6, "shortest_Å": 2.17, "mean_Å": 2.27}, "Zr": {"count": 5, "shortest_Å": 2.56, "mean_Å": 2.72}}, "charge_e": -0.85, "volume_Å³": 15.9, "moment_μB": 0.0}, "host_atoms_displaced_over_1_Å_at_the_start": {}, "rise_in_the_cell's_pressure_on_insertion_GPa": 1.59, "estimated_change_at_a_relaxed_volume_eV": {"solution_energy": -0.05, "barrier": -0.05}, "at_the_top": {"neighbours": {"B": {"count": 4, "shortest_Å": 2.14, "mean_Å": 2.34}, "Zr": {"count": 6, "shortest_Å": 2.64, "mean_Å": 3.0}}, "charge_e": -0.59, "volume_Å³": 17.9, "moment_μB": 0.0, "atoms_near": "B 1.54 0.34 1.44; B -1.92 -0.86 -0.55; B -0.82 -2.04 -0.99; Zr -1.23 2.20 -0.80; Zr 1.15 -2.22 0.90; B 0.30 1.11 2.40; B 2.29 1.47 0.02; B 2.77 -0.25 0.16; B 1.19 2.37 -0.96; Zr -1.13 -0.20 -2.70; Zr 2.03 -0.36 -2.14; B 0.53 1.68 -2.51; Zr -2.83 0.01 1.50; B -3.04 0.32 -1.10; B 0.19 -2.48 -2.27; B -1.29 1.83 2.65; B 2.89 -0.72 1.78; B -0.99 0.28 3.35; Zr -2.06 -2.74 0.98"}, "moving_most_across_the_top": "the guest", "at_the_end": {"neighbours": {"B": {"count": 7, "shortest_Å": 2.12, "mean_Å": 2.34}, "Zr": {"count": 4, "shortest_Å": 2.61, "mean_Å": 2.76}}, "charge_e": -0.53, "volume_Å³": 16.6, "moment_μB": 0.0}, "jump_Å": 2.29, "neighbours_left_behind": 7, "other_atoms_that_moved_over_1_Å": ["Zr 1.1"], "band": [[0.0, 0.0], [0.3, 0.89], [0.9, 1.32], [0.1, 0.33], [0.4, 0.59], [1.7], [2.3, 1.22]], "other_bands'_tops_eV": ["1.48", "1.49", "1.49", "1.99 (unfinished)", "2.27 (unfinished)"], "moved_with_spin": false, "rise_in_the_cell's_pressure_from_start_to_top_GPa": 0.59}}, {"cell": 3, "solution_energy_eV": {"r²SCAN": -1.59, "PBEsol": -1.83, "RPBE": -1.53}, "barrier_eV": {"r²SCAN": 2.01, "PBEsol": 1.98, "RPBE": 1.94}, "top_over_the_element_eV": {"r²SCAN": 0.42, "PBEsol": 0.15, "RPBE": 0.41}, "end_over_start_eV": {"r²SCAN": 1.75, "PBEsol": 1.85, "RPBE": 1.76}, "log10_of_the_hop's_rate_per_s": {"100 °C": {"r²SCAN": -14.2, "PBEsol": -13.9, "RPBE": -13.3, "spread": 0.9}, "400 °C": {"r²SCAN": -1.9, "PBEsol": -1.7, "RPBE": -1.4, "spread": 0.5}}, "in_r²SCAN": {"start's_distance_from_the_void_Å": 0.7, "at_the_start": {"neighbours": {"B": {"count": 6, "shortest_Å": 2.14, "mean_Å": 2.24}, "Zr": {"count": 7, "shortest_Å": 2.68, "mean_Å": 3.06}}, "charge_e": -0.72, "volume_Å³": 16.6, "moment_μB": 0.0, "atoms_near": "B -1.72 -1.12 -0.60; B 1.05 1.05 1.55; B -1.23 0.28 -1.79; B 0.13 -2.28 -0.31; B 2.17 0.73 0.32; B -1.10 1.86 -0.99; Zr 1.42 -0.97 -2.06; Zr -2.44 0.85 0.81; Zr 1.72 -1.51 1.70; Zr 0.74 2.99 0.04; Zr -1.43 -2.29 1.61; B 2.61 1.30 -1.20; B -2.97 -0.17 -1.21; B 0.23 2.34 2.27; B -1.60 -2.76 -0.90; Zr -0.30 0.29 3.37; Zr 0.44 2.12 -2.83"}, "host_atoms_displaced_over_1_Å_at_the_start": {}, "rise_in_the_cell's_pressure_on_insertion_GPa": 1.15, "estimated_change_at_a_relaxed_volume_eV": {"solution_energy": -0.03, "barrier": 0.0}, "at_the_top": {"neighbours": {"B": {"count": 5, "shortest_Å": 2.06, "mean_Å": 2.46}, "Zr": {"count": 6, "shortest_Å": 2.49, "mean_Å": 2.91}}, "charge_e": -0.86, "volume_Å³": 18.2, "moment_μB": 0.0, "atoms_near": "B -2.05 0.07 -0.24; Zr 1.71 0.52 -1.73; B 0.53 -2.26 0.90; B -1.32 1.64 -1.37; B -0.49 0.58 -2.45; Zr 1.70 -0.15 2.03; B -2.08 -1.58 -0.53; Zr -1.58 -1.06 1.90; B 0.70 2.19 1.60; Zr -0.11 -2.09 -1.98; B 2.03 2.10 0.54; Zr -2.06 2.20 1.07; B -3.06 1.23 -0.87; B 0.41 -2.23 2.71; Zr 2.80 -2.17 -0.18; B -1.13 3.30 -0.85"}, "moving_most_across_the_top": "the guest", "at_the_end": {"neighbours": {"B": {"count": 4, "shortest_Å": 2.06, "mean_Å": 2.27}, "Zr": {"count": 6, "shortest_Å": 2.52, "mean_Å": 2.9}}, "charge_e": -0.96, "volume_Å³": 18.2, "moment_μB": 0.0}, "jump_Å": 1.93, "neighbours_left_behind": 7, "other_atoms_that_moved_over_1_Å": ["B 2.8"], "band": [[0.0, 0.0], [0.1, 0.55], [0.1, 0.78], [0.1, 0.82], [0.1, 1.3], [0.1, 1.03], [0.2, 0.66], [0.4, 0.97], [0.8, 1.4], [1.4, 1.98], [1.9, 1.7]], "other_bands'_tops_eV": ["2.49", "2.99 (unfinished)", "3.02 (unfinished)", "3.41 (unfinished)", "3.88 (unfinished)"], "moved_with_spin": false, "rise_in_the_cell's_pressure_from_start_to_top_GPa": -0.04}}], "run_times": ["a search for paths on the learned potential PET-MAD-S 1.6 (121 atoms): 5,284 s on 16 vCPUs (AMD EPYC).", "r²SCAN relaxations and elastic bands in our DFT code, for a guest in a void, 12 runs (121 atoms): 33 to 92 s each on one H200.", "searches for saddles and their ends with a learned potential, and not DFT, 7 runs (121 atoms): 30 to 148 s each on one shared H100.", "r²SCAN relaxations and elastic bands in our DFT code, for a guest in a void, 8 runs (121 atoms): 16 to 52 s each on one H100.", "a search for paths on the learned potential PET-MAD-S 1.6 (121 atoms): 2,724 s on 4 vCPUs (AMD EPYC).", "searches for lower electronic states, and single points in r²SCAN, PBEsol and RPBE, in our DFT code, 6 runs (120 to 121 atoms): 23 to 79 s each on one H100.", "searches for lower electronic states, and single points in r²SCAN, PBEsol and RPBE, in our DFT code, 3 runs (120 to 121 atoms): 20 to 54 s each on one H200.", "r²SCAN relaxation of an element's crystal in our DFT code (1 atoms): 9 s on 8 vCPUs (AMD EPYC).", "PBEsol relaxation of an element's crystal in our DFT code (1 atoms): 7 s on 8 vCPUs (AMD EPYC).", "RPBE relaxation of an element's crystal in our DFT code (1 atoms): 9 s on 8 vCPUs (AMD EPYC)."]}